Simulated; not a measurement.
{"formula": "PaTe3", "space_group": "P2_1/m", "property": "Bader charges", "method": {"name": "r²SCAN+rVV10, with Bader's analysis of the density", "program": "our DFT code", "known_error": "In our tests on over 100 crystals, our DFT code's and VASP's mean charges of an element differed by 0.01 e in the median, and by about 0.3 e at most, in perchlorates, where our DFT code's match a calculation with all the electrons."}, "notes": ["Sites are numbered by element in the order of the structure's list, and are given only where an element's atoms differ by 0.05 e or more.", "A Bader charge is not an oxidation state: in a salt it's usually smaller, and in an alloy it also counts how the atoms share the space.", "Our own script averages the atoms' charges, and gives any maximum of the density on a bond between two like atoms of a non-metal or metalloid to those atoms.", "Electrons between the atoms, as in an electride, count as an atom's unless the density has a maximum there.", "The values leave out spin–orbit coupling.", "The remaining notes are on the crystal's structure and ground state.", "Few compounds of Pa have been made, so a missing competing phase is likelier than usual.", "A partly filled 5f shell has several states in r²SCAN, and a calculation can end in one that is up to 0.1 eV per atom above the lowest, with another gap and another ranking of the magnetic orders. In our tests, r²SCAN's volumes for metals with moments on uranium, plutonium or americium ran from 6% too small to 15% too large.", "The ground state's moments on protactinium are the spins alone, without the orbital moments that spin–orbit coupling brings. The real moments on protactinium, and their order, may be quite different, and in many such metals they vanish.", "DFT can miss strong correlation in the 5f bands of protactinium, so the real states at the Fermi level may be quite different.", "r²SCAN+rVV10 can give a metal moments that are too large, or that the real one lacks, and can choose the wrong order."], "structure": {"cell": {"a": 6.055, "b": 4.19, "c": 10.336, "beta": 98.22}, "sites": [["Pa", "2e", 0.2092, 0.25, 0.3317], ["Te", "2e", 0.0804, 0.25, 0.8357], ["Te", "2e", 0.586, 0.25, 0.8385], ["Te", "2e", 0.7357, 0.25, 0.4419]], "relaxed_in": "r²SCAN+rVV10", "starting_structure": "a calculated one from the Alexandria database"}, "values": {"mean_charges_e": {"Pa": 1.83, "Te": -0.61}, "charges_of_unlike_sites_e": {"Te1": -0.48, "Te2": -0.48, "Te3": -0.87}, "mean_basin_volumes_Å3": {"Pa": 21.9, "Te": 36.0}}, "ground_state": {"method": "r²SCAN+rVV10", "program": "our DFT code", "energy_above_hull_meV_per_atom": 0, "magnetic_order": "ferromagnetic"}, "notes_on_the_results": {"notes": ["The remaining notes are on the crystal's structure and ground state.", "Spin–orbit coupling takes the ground state's largest spin moment from 0.25 to 0.03 μB."]}, "run_times": {"this_property": ["Our DFT code, r²SCAN+rVV10 single point with Bader charges (8 atoms, 336 k-points, spin-polarised): 84 s on 16 vCPUs (Intel Xeon)."]}}